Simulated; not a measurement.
{"formula": "Ca6Al7O16", "space_group": "I-43d", "property": "pair of antisites", "of": {"defect": "Al and Ca on each other's sites", "charge": 0}, "method": {"name": "r²SCAN supercell, relaxed in a fixed cell", "program": "dft", "known_error": "It wasn't checked against measurement; in seven tests a larger cell changed it by up to 0.34 eV, and may change it by more where the two atoms aren't neighbours or leave their sites."}, "notes": ["Two nearby atoms of unlike elements, from among Al and Ca, were exchanged in a supercell of 58 atoms that repeats every 10.4 Å, and all atoms were relaxed in the fixed cell.", "An element's sites are numbered in the order in which the structure lists them."], "values": {"energy_to_exchange_two_nearby_atoms_eV": 3.49}, "structure": {"cell": {"a": 11.996}, "sites": [["Ca", "24d", 0.1119, 0, 0.25], ["Al", "12a", 0.375, 0, 0.25], ["Al", "16c", 0.233, 0.233, 0.233], ["O", "16c", 0.0661, 0.0661, 0.0661], ["O", "48e", 0.0353, 0.0558, 0.65]], "relaxed_in": "r²SCAN", "starting_structure": "a calculated one from the Materials Project"}, "ground_state": {"method": "r²SCAN", "program": "dft", "energy_above_hull_meV_per_atom": 0, "magnetic_order": "none"}, "notes_on_the_results": {"notes": ["The cheapest pair is Al2–Ca (3.16 Å), whose exchange takes 3.49 eV.", "The mean distance to the atoms that were nearest to each site goes from 1.76 to 2.19 Å with Ca on Al2's site (4 O, which end at 2.09 to 2.25 Å) and from 2.42 to 2.62 Å with Al on Ca's site (6 O, which end at 1.84 to 3.74 Å). The distances that shorten by 0.4 Å or more, to under 3.6 Å, are 3 Al–O from 2.42 to 1.86 Å, 1 Al–Ca from 3.68 to 3.24 Å, 1 Ca–O from 3.73 to 2.93 Å, 1 Al–Al from 3.61 to 3.18 Å, 2 Ca–O from 3.75 to 3.31 Å, 2 Al–O from 3.96 to 3.53 Å and 2 more, which may include new bonds. One O atom moves by 1.0 Å.", "A learned potential (PET-OMat) gave DFT its first guesses, and found no other low minimum by pushing the atoms around this pair, leaving aside any in which it goes back. Also relaxed: Al2–Ca (3.56 Å), 0.15 eV higher; Al1–Ca (3.61 Å), 0.56 eV higher. A further pair was relaxed only with that potential, which puts Al1–Ca (3.16 Å) higher, though it can misrank them.", "The remaining notes are on the crystal's structure and ground state.", "The ground state's Fermi level lies about 0.9 eV above a gap of about 4.0 eV, with 2 electrons between them for every 58 atoms."]}, "run_times": {"this_property": ["The learned potential PET-OMat, relaxations of a supercell with an antisite pair (58 atoms, 4 defect positions): 84 s on 16 vCPUs (AMD EPYC).", "r²SCAN relaxation in a fixed cell, 4 runs (58 atoms, 3×3×3 k-mesh): from 50 s (6 steps) to 64 s (7 steps) on 16 vCPUs (AMD EPYC), summing to 3.9 min.", "r²SCAN single point, 2 runs (58 atoms, 6×6×6 k-mesh): 36 s to 3.8 min each on 16 vCPUs (AMD EPYC).", "r²SCAN single point (58 atoms, 3×3×3 k-mesh): 25 s on 4 vCPUs (AMD EPYC).", "Together these used 2.6 vCPU-hours.", "Its runs, timed or not, include those on the perfect crystal."]}}